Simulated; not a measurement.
{"title": "Si₂H₆(g) → Si₂H₅* + H*, at two bonded surface atoms (bare Ge and bare Ge) on otherwise H-covered Si(110)", "sort": "dissociative adsorption", "process": "epitaxy on Si from the vapour, or its doping, pretreatment or contamination", "equation": "Si₂H₆(g) → Si₂H₅* + H*", "surface": "H-covered Si(110): unreconstructed. Each dangling bond bears H, except at the reacting site. The site is two bonded surface atoms (Ge and Ge), which are bare. What it costs to uncover a site isn't counted. In the equation, * marks a group on the surface.", "molecules": ["disilane"], "series": [{"series": "dissociative adsorption, as the site's atoms change (reaction: Si₂H₆(g) → Si₂H₅* + H*; crystal: Si; face: (110); cover of the other sites: H; site: two bonded surface atoms)", "what_changes": "the site's atoms", "here": "at two bonded surface atoms (bare Ge and bare Ge)"}, {"series": "dissociative adsorption, as the face changes (reaction: Si₂H₆(g) → Si₂H₅* + H*; crystal: Si; cover of the other sites: H; site's atoms: Ge and Ge)", "what_changes": "the face", "here": "(110), at two bonded surface atoms (bare Ge and bare Ge)"}, {"series": "dissociative adsorption, as the reaction changes (crystal: Si; face: (110); cover of the other sites: H; at two bonded surface atoms (bare Ge and bare Ge))", "what_changes": "the reaction", "here": "Si₂H₆(g) → Si₂H₅* + H*"}], "method": {"slab": "The slab has 5 atomic layers, and was built at the bulk's r²SCAN+rVV10 lattice constants. Its lowest layer is held, as is the underside's ending of H. The top's reconstruction and cover were chosen, and weren't tested against others. For this record DFT relaxed all but the 24 held atoms of the slab's 82 (Ge₂Si₅₈H₂₂), in a periodic cell of 11.53 by 10.87 Å at 90° (1.25 nm²) that is 27.5 Å high.", "dft": "Plane-wave PAW DFT in our DFT code, with a cutoff of 510 eV (around which the plane waves fade out), a 2×2 mesh of k-points shifted from Γ by 0.5 and 0.5 of a step, Gaussian smearing of 0.02 eV and a dipole correction. Each gas is one molecule in a box, at the same cutoff. Structures were converged on r²SCAN+rVV10's own forces, to 0.03 eV/Å unless a doubt says otherwise, by our optimiser, in which a learned potential only chooses the next point. Each energy is then a single point with a search for lower electronic states, magnetic ones included. The values in HSE06-D3(BJ), rev-vdW-DF2 and RPBE are such single points on r²SCAN+rVV10's structures, and not those methods' own minima or saddles. RPBE has no dispersion term, so can put a state that dispersion binds, as it does a large adsorbed molecule, far too high.", "search": "Paths were searched with the potential PET-MAD (PET-MAD-S 1.6, learned from r²SCAN without spin), with D3(BJ) added. From 2 choices of reacting atoms it relaxed 112 poses with the bonds half made, tried to climb from 19 of them to saddles, and drove the bonds from 10 other starts, and found 8 paths, repeats included. 5 of the lowest paths were then tried in DFT. The record gives one that runs downhill from the gas if there is one, and otherwise the lowest, preferring those without side reactions. Each saddle has a negative curvature in DFT, and was followed down on both sides. A lower path, or another reaction altogether, may exist. Any barrier between the gas and the path's start wasn't searched for in DFT.", "clusters": "A value “on a cluster” is the slab's in HSE06-D3(BJ), plus the named method's less HSE06-D3(BJ)'s on H18Ge2Si6, which is cut from each structure around the reacting atoms, with H on its 10 cut bonds. A gas is its own cluster. Those runs are our DFT code's, all-electron and scalar-relativistic, with the functionals in x2c-TZVPPall with added diffuse functions, and with no counterpoise correction. CCSD(T) is on restricted Hartree–Fock orbitals, with a frozen core and frozen natural orbitals, in x2c-TZVPPall, and MP2 adds the step to x2c-QZVPPall with diffuse functions, without extrapolating. Whatever the cluster leaves out, such as most of a molecule's binding by dispersion, stays the hybrid's. As a test of the cut, the change from r²SCAN+rVV10 to HSE06-D3(BJ) in the barrier differs by 0.01 eV between cluster and slab, or 2% of that value.", "zero_point_terms": "They are harmonic, from the vibrations of 16 atoms at and around the reacting bonds, with all the others held. Each is for r²SCAN+rVV10's own states, and needn't suit a method whose value is between others.", "warnings": "The optimiser's points go through the program's interface for dynamics, which can warn of a trajectory's energy whenever the search jumps to an unrelated structure. A real change of electronic state at a given structure shows against its single point, and is then listed as a doubt."}, "known_errors": ["This sort of step missed our check against measurements. Against 3 measured activation energies of hydrides' and HCl's sticking on Si(001) and Ge(001), with zero-point terms added and the lowest of our mechanisms for each, r²SCAN+rVV10 was off by 0.33 eV on average (98% of their mean size), and too low in each. On the same structures the error was 0.26 eV (77%) in HSE06-D3(BJ), 0.21 eV (62%) in rev-vdW-DF2, 0.19 eV (57%) in RPBE. An apparent activation energy of sticking is only a rough measure of the saddle's energy from the gas.", "In 94 random steps of this kind, a second search with two to four times the tries found a path more than 0.1 eV lower, or one with no barrier, in 6, where barriers averaged 1.0 eV. Six slower ones hadn't ended, and neither search can find a mechanism that wasn't among its routes.", "On our structures, mostly of non-metals, VASP's single points repeated 133 of r²SCAN+rVV10's barriers to 0.008 eV on average (1% of their mean size), and 159 reaction energies to 0.012 eV (1%). A finer k-mesh moved such values by under 0.01 eV on average (under 1%), and by 0.17 eV at most.", "Energies are electronic ones, extrapolated to no smearing, with no zero-point, thermal or entropy terms and no spin–orbit coupling. They hold for this slab and coverage, and the slab's size wasn't varied for this case."], "reacting_bonds": {"site_and_mechanism": "Si₂H₅ goes to a surface Ge atom and H to the other", "bonds_to_form": ["Si84–Ge2", "H85–Ge5"], "bonds_to_break": ["Si84–H85"]}, "outcome": "One saddle was found on the path.", "values": [{"quantity": "barrier", "definition": "The energy of the saddle less that of the adsorbed complex. The path itself starts 0.04 eV above the latter, and no barrier between those two was calculated.", "eV": {"r²SCAN+rVV10": 0.61, "CCSD(T) on a cluster": 0.71, "HSE06-D3(BJ)": 0.65, "rev-vdW-DF2": 0.72, "RPBE": 0.71, "ωB97M-V on a cluster": 0.77}, "agreement": "The slab's 3 methods with dispersion span 0.11 eV, or 18% of r²SCAN+rVV10's value.", "zero_point_term_to_add_eV": {"r²SCAN+rVV10": -0.02}}, {"quantity": "saddle's energy from the gas", "definition": "The energy of the saddle less that of the reactants apart. It's negative where the saddle lies below the gas's level.", "eV": {"r²SCAN+rVV10": 0.19, "CCSD(T) on a cluster": 0.25, "HSE06-D3(BJ)": 0.07, "rev-vdW-DF2": 0.33, "RPBE": 0.95, "ωB97M-V on a cluster": 0.27}, "agreement": "The slab's 3 methods with dispersion agree on the sign, and span 0.26 eV, or 137% of r²SCAN+rVV10's value. RPBE, without dispersion, has the same sign as r²SCAN+rVV10.", "zero_point_term_to_add_eV": {"r²SCAN+rVV10": 0.0}}, {"quantity": "reverse barrier", "definition": "The energy of the saddle less that of the path's end.", "eV": {"r²SCAN+rVV10": 2.01, "CCSD(T) on a cluster": 2.2, "HSE06-D3(BJ)": 2.05, "rev-vdW-DF2": 1.83, "RPBE": 1.78, "ωB97M-V on a cluster": 2.18}, "agreement": "The slab's 3 methods with dispersion span 0.22 eV, or 11% of r²SCAN+rVV10's value.", "zero_point_term_to_add_eV": {"r²SCAN+rVV10": -0.05}}, {"quantity": "largest rise", "definition": "Each method's own largest rise from one state to a later one, between the reactants and the products, among the states that it calculated. In r²SCAN+rVV10 it's from the adsorbed complex to the saddle.", "eV": {"r²SCAN+rVV10": 0.61, "CCSD(T) on a cluster": 0.71, "HSE06-D3(BJ)": 0.65, "rev-vdW-DF2": 0.72, "RPBE": 0.95, "ωB97M-V on a cluster": 0.77}, "agreement": "The slab's 3 methods with dispersion span 0.11 eV, or 18% of r²SCAN+rVV10's value.", "zero_point_term_to_add_eV": {"r²SCAN+rVV10": -0.02}}, {"quantity": "adsorption energy", "definition": "The energy of the adsorbed complex less that of the reactants apart. It's negative where the gas binds, before it reacts. Only places near the reacting sites were searched.", "eV": {"r²SCAN+rVV10": -0.41, "CCSD(T) on a cluster": -0.45, "HSE06-D3(BJ)": -0.58, "rev-vdW-DF2": -0.39, "RPBE": 0.24, "ωB97M-V on a cluster": -0.5}, "agreement": "The slab's 3 methods with dispersion agree on the sign, and span 0.19 eV, or 46% of r²SCAN+rVV10's value. RPBE, without dispersion, has the opposite sign to r²SCAN+rVV10.", "zero_point_term_to_add_eV": {"r²SCAN+rVV10": 0.02}}, {"quantity": "reaction energy", "definition": "The energy of the path's end less that of the reactants apart. It's negative where the step releases energy. The product is the minimum in which this path ends, and may not be the lowest.", "eV": {"r²SCAN+rVV10": -1.82, "CCSD(T) on a cluster": -1.95, "HSE06-D3(BJ)": -1.98, "rev-vdW-DF2": -1.5, "RPBE": -0.83, "ωB97M-V on a cluster": -1.92}, "agreement": "The slab's 3 methods with dispersion agree on the sign, and span 0.48 eV, or 26% of r²SCAN+rVV10's value. RPBE, without dispersion, has the same sign as r²SCAN+rVV10.", "zero_point_term_to_add_eV": {"r²SCAN+rVV10": 0.05}}, {"quantity": "reaction energy to the lowest product found", "definition": "The same equation's energy, to the lowest product of a separate search over sites and conformers, which a learned potential proposed and DFT relaxed. No path to that product was calculated. This case's series take this value. Its route or site, before it relaxed: Si₂H₅ goes to a surface Ge atom and H to the other. In it Ge2 is bonded to H85, Si4, Si14 and Ge5; Ge5 is bonded to Si3, Si84, Si17 and Ge2; Si84 is bonded to H87, H86, Si83 and Ge5; H85 is bonded to Ge2.", "eV": {"r²SCAN+rVV10": -1.89, "HSE06-D3(BJ)": -2.05, "rev-vdW-DF2": -1.56, "RPBE": -0.92}, "agreement": "The slab's 3 methods with dispersion agree on the sign, and span 0.49 eV, or 26% of r²SCAN+rVV10's value. RPBE, without dispersion, has the same sign as r²SCAN+rVV10."}], "rate_constants": {"about": "log₁₀ of rates in s⁻¹ over one saddle at one site, by harmonic transition-state theory. Each takes its method's energies, and r²SCAN+rVV10's quantum vibrations of the atoms that the zero-point terms cover, with those under 50 cm⁻¹ raised to that. The spread is that of the methods with dispersion. It isn't the whole error, since tunnelling, other paths, anharmonic motion and the other atoms' entropy are left out. None is given where a barrier is too low for the theory, or from a molecule that the method binds by under 3kT. They haven't been checked against measurements, and aren't rates of growth or etching.", "tables": [{"of": "From the gas over the saddle. It's for a free site and an ideal gas at 1 Torr, and holds while adsorbed molecules mostly desorb again. None is given where they would mostly fill the site.", "rates": [{"celsius": 400, "log10_per_second": {"r²SCAN+rVV10": -0.1, "CCSD(T) on a cluster": -0.6, "HSE06-D3(BJ)": 0.7, "rev-vdW-DF2": -1.2, "RPBE": -5.8, "ωB97M-V on a cluster": -0.7}, "spread_in_decades": 1.9}, {"celsius": 600, "log10_per_second": {"r²SCAN+rVV10": 0.3, "CCSD(T) on a cluster": 0.0, "HSE06-D3(BJ)": 1.0, "rev-vdW-DF2": -0.4, "RPBE": -4.0, "ωB97M-V on a cluster": -0.1}, "spread_in_decades": 1.4}, {"celsius": 800, "log10_per_second": {"r²SCAN+rVV10": 0.7, "CCSD(T) on a cluster": 0.4, "HSE06-D3(BJ)": 1.3, "rev-vdW-DF2": 0.1, "RPBE": -2.9, "ωB97M-V on a cluster": 0.3}, "spread_in_decades": 1.2}, {"celsius": 1000, "log10_per_second": {"r²SCAN+rVV10": 1.0, "CCSD(T) on a cluster": 0.7, "HSE06-D3(BJ)": 1.4, "rev-vdW-DF2": 0.4, "RPBE": -2.0, "ωB97M-V on a cluster": 0.7}, "spread_in_decades": 1.0}]}, {"of": "From the adsorbed complex over the saddle. The molecule can desorb instead, so this doesn't rank gases by how readily they react.", "rates": [{"celsius": 400, "log10_per_second": {"r²SCAN+rVV10": 7.5, "CCSD(T) on a cluster": 6.8, "HSE06-D3(BJ)": 7.2, "rev-vdW-DF2": 6.7, "RPBE": null, "ωB97M-V on a cluster": 6.3}, "spread_in_decades": 1.2}, {"celsius": 600, "log10_per_second": {"r²SCAN+rVV10": 8.5, "CCSD(T) on a cluster": 7.9, "HSE06-D3(BJ)": 8.2, "rev-vdW-DF2": 7.9, "RPBE": null, "ωB97M-V on a cluster": 7.6}, "spread_in_decades": 0.9}, {"celsius": 800, "log10_per_second": {"r²SCAN+rVV10": 9.1, "CCSD(T) on a cluster": 8.7, "HSE06-D3(BJ)": 8.9, "rev-vdW-DF2": 8.6, "RPBE": null, "ωB97M-V on a cluster": 8.4}, "spread_in_decades": 0.7}, {"celsius": 1000, "log10_per_second": {"r²SCAN+rVV10": 9.6, "CCSD(T) on a cluster": 9.2, "HSE06-D3(BJ)": 9.4, "rev-vdW-DF2": 9.1, "RPBE": null, "ωB97M-V on a cluster": 8.9}, "spread_in_decades": 0.7}]}, {"of": "Backwards from the path's end over the saddle.", "rates": [{"celsius": 400, "log10_per_second": {"r²SCAN+rVV10": -1.4, "CCSD(T) on a cluster": -2.8, "HSE06-D3(BJ)": -1.7, "rev-vdW-DF2": 0.0, "RPBE": 0.3, "ωB97M-V on a cluster": -2.7}, "spread_in_decades": 2.8}, {"celsius": 600, "log10_per_second": {"r²SCAN+rVV10": 2.0, "CCSD(T) on a cluster": 0.9, "HSE06-D3(BJ)": 1.8, "rev-vdW-DF2": 3.1, "RPBE": 3.3, "ωB97M-V on a cluster": 1.0}, "spread_in_decades": 2.2}, {"celsius": 800, "log10_per_second": {"r²SCAN+rVV10": 4.1, "CCSD(T) on a cluster": 3.3, "HSE06-D3(BJ)": 4.0, "rev-vdW-DF2": 5.0, "RPBE": 5.2, "ωB97M-V on a cluster": 3.3}, "spread_in_decades": 1.7}, {"celsius": 1000, "log10_per_second": {"r²SCAN+rVV10": 5.6, "CCSD(T) on a cluster": 4.9, "HSE06-D3(BJ)": 5.5, "rev-vdW-DF2": 6.3, "RPBE": 6.5, "ωB97M-V on a cluster": 4.9}, "spread_in_decades": 1.4}]}]}, "states": {"about": "All of these are r²SCAN+rVV10's, unless a key names another method. An atom's number is its place in the cell, and a bonded neighbour is any atom within about 1.3 times the sum of the covalent radii, which at a saddle can be a mere contact. Energies count from the surface before the step, with any arriving gas far away. An imaginary wavenumber is from DFT's curvature along a direction that the optimiser's model gave, so its size is a lower limit. Stiff vibrations are the harmonic ones above 1300 cm⁻¹, of the atoms around the reacting bonds alone. Bader's charges are left out where their basins were doubtful, and on a slab with covalent bonds between like atoms, where their signs can mislead. Löwdin's are on another scale, and are too positive by the electrons that their orbitals miss, as their mean shows. A slab's gap and edges are those of the whole thin slab at its k-points, surface states and underside included, so they aren't the material's own. Those points omit Γ, so they can overstate even the slab's gap, and serve only to compare states. Where a molecule has no bound empty level, its LUMO is a state of its box. The dipole is the whole cell's, and is positive where its positive end is on top.", "in_order": [{"state": "the surface before the step", "is": "a minimum", "stiff_vibrations_per_cm": [2130, 2158], "bonded_neighbours_Å": {"Ge2": "Ge5 2.40, Si4 2.44, Si14 2.52", "Ge5": "Si3 2.38, Si17 2.38, Ge2 2.40"}, "loewdin_charges_e": {"Ge2": -0.13, "Ge5": 0.16, "mean of all atoms": 0.04}, "gap_eV": {"r²SCAN+rVV10": 1.15, "HSE06-D3(BJ)": 1.58}, "band_edges_from_the_vacuum_eV": {"r²SCAN+rVV10": {"highest_filled": -5.23, "lowest_empty": -4.08}, "HSE06-D3(BJ)": {"highest_filled": -5.43, "lowest_empty": -3.86}}, "dipole_e_Å": -0.05}, {"state": "the arriving gas", "is": "a molecule of Si₂H₆", "lengths_Å": {"Si84–H85": 1.48}, "stiff_vibrations_per_cm": [2209, 2214, 2215, 2216, 2224, 2225], "bonded_neighbours_Å": {"Si84": "H87 1.48, H86 1.48, H85 1.48, Si83 2.34", "H85": "Si84 1.48"}, "loewdin_charges_e": {"Si84": 0.4, "H85": -0.07, "mean of all atoms": 0.05}, "homo_lumo_gap_eV": {"r²SCAN+rVV10": 7.19, "HSE06-D3(BJ)": 7.45}}, {"state": "the adsorbed complex", "is": "a minimum off the path, the lowest that was found with the gas whole, which may lie at another site", "energy_eV": -0.41, "lengths_Å": {"Si84–H85": 1.53, "H85–Ge5": 2.04, "Si84–Ge5": 3.34}, "stiff_vibrations_per_cm": [1934, 2118, 2146, 2199, 2217, 2230, 2232, 2246], "bonded_neighbours_Å": {"Ge5": "Si3 2.39, Si17 2.39, Ge2 2.43", "Si84": "H87 1.48, H86 1.48, H85 1.53, Si83 2.34", "H85": "Si84 1.53"}, "loewdin_charges_e": {"Ge5": 0.16, "Si84": 0.44, "H85": -0.09, "mean of all atoms": 0.04}, "gap_eV": {"r²SCAN+rVV10": 1.42, "HSE06-D3(BJ)": 1.84}, "dipole_e_Å": 0.2}, {"state": "the path's start", "is": "a minimum", "energy_eV": -0.37, "lengths_Å": {"Si84–Ge2": 3.74, "H85–Ge5": 2.04, "Si84–H85": 1.53}}, {"state": "the saddle", "is": "a saddle", "energy_eV": 0.19, "lengths_Å": {"Si84–Ge2": 2.85, "H85–Ge5": 1.64, "Si84–H85": 1.81}, "angles_deg": {"H85–Si84–Ge2": 80, "Si84–H85–Ge5": 110}, "imaginary_wavenumber_per_cm": 210, "stiff_vibrations_per_cm": [1692, 2118, 2135, 2141, 2168, 2222, 2230, 2240], "bonded_neighbours_Å": {"Ge2": "Si4 2.41, Si14 2.43, Si84 2.85, Ge5 2.45", "Ge5": "H85 1.64, Si3 2.38, Si17 2.38, Si84 2.83, Ge2 2.45", "Si84": "H86 1.48, H87 1.50, H85 1.81, Si83 2.34, Ge5 2.83, Ge2 2.85", "H85": "Ge5 1.64, Si84 1.81"}, "loewdin_charges_e": {"Ge2": -0.25, "Ge5": 0.08, "Si84": 0.48, "H85": -0.03, "mean of all atoms": 0.04}, "gap_eV": {"r²SCAN+rVV10": 1.44, "HSE06-D3(BJ)": 1.83}, "dipole_e_Å": 0.1}, {"state": "the path's end", "is": "a minimum", "energy_eV": -1.82, "lengths_Å": {"Si84–Ge2": 2.4, "H85–Ge5": 1.54, "Si84–H85": 3.67}, "stiff_vibrations_per_cm": [2051, 2151, 2156, 2164, 2183, 2194, 2216, 2228], "bonded_neighbours_Å": {"Ge2": "Si4 2.38, Si84 2.40, Si14 2.40, Ge5 2.43", "Ge5": "H85 1.54, Si3 2.38, Si17 2.38, Ge2 2.43", "Si84": "H87 1.49, H86 1.49, Si83 2.34, Ge2 2.40", "H85": "Ge5 1.54"}, "loewdin_charges_e": {"Ge2": -0.07, "Ge5": 0.04, "Si84": 0.26, "H85": -0.02, "mean of all atoms": 0.04}, "gap_eV": {"r²SCAN+rVV10": 2.04, "HSE06-D3(BJ)": 2.47}, "dipole_e_Å": -0.03}]}, "structures": {"about": "Positions in Å of the reacting groups and the atoms that hold them, with the vacuum along +z. The slab is periodic in its plane, so two bonded atoms may be printed a cell apart. The minima and saddles are r²SCAN+rVV10's.", "the path's start": "Ge2 3.71 1.05 15.32; Si3 7.72 1.31 14.83; Si4 1.95 2.67 14.88; Ge5 5.61 2.40 14.61; Si14 3.86 0.05 13.06; Si17 5.75 4.12 12.95; Si83 5.50 1.47 18.68; Si84 5.31 3.55 17.61; H85 6.02 3.54 16.25; H86 3.90 3.90 17.33; H87 5.97 4.66 18.35; H88 6.32 1.67 19.91; H89 4.15 1.01 19.09; H90 6.16 0.46 17.82", "the saddle": "Ge2 3.76 1.16 15.18; Si3 7.73 1.34 14.86; Si4 1.94 2.71 14.87; Ge5 5.70 2.57 14.67; Si14 3.83 -0.01 13.05; Si17 5.77 4.17 12.90; Si83 4.82 0.37 18.49; Si84 5.01 2.43 17.41; H85 5.70 3.43 16.07; H86 3.83 3.31 17.55; H87 6.19 3.10 18.04; H88 5.20 0.50 19.93; H89 3.42 -0.10 18.37; H90 5.74 -0.61 17.86", "the path's end": "Ge2 3.81 1.32 14.98; Si3 7.72 1.35 14.88; Si4 1.90 2.73 14.89; Ge5 5.79 2.74 14.89; Si14 3.84 -0.03 13.00; Si17 5.77 4.11 12.95; Si83 3.12 -1.26 18.34; Si84 4.09 0.56 17.23; H85 5.80 3.63 16.15; H86 3.66 1.77 17.99; H87 5.57 0.45 17.44; H88 3.61 -1.15 19.75; H89 1.64 -1.19 18.36; H90 3.56 -2.57 17.80"}, "run_times": ["relaxations with the learned potential PET-MAD and D3(BJ) (82 atoms): 38 s on 8 vCPUs (Intel Xeon).", "search for the step's paths with the learned potential PET-MAD and D3(BJ) (90 atoms): 2,119 s on 16 vCPUs (AMD EPYC).", "r²SCAN+rVV10 relaxation in our DFT code, with the learned potential PET-MAD choosing the steps, 6 runs (82 to 90 atoms): 47 to 61 s each on 16 vCPUs (AMD EPYC).", "r²SCAN+rVV10 single point in our DFT code, with a search for lower electronic states, 9 runs (82 to 90 atoms): 52 to 141 s each on 16 vCPUs (AMD EPYC, Intel Xeon).", "r²SCAN+rVV10 relaxation of a molecule in our DFT code, with the learned potential PET-MAD choosing the steps (8 atoms): 16 s on 8 vCPUs (AMD EPYC).", "r²SCAN+rVV10 single point of a molecule in our DFT code, with a search for lower electronic states (8 atoms): 25 s on 8 vCPUs (AMD EPYC).", "r²SCAN+rVV10 search for saddles and their ends in our DFT code, with the learned potential PET-MAD choosing the steps (90 atoms): 834 s on 16 vCPUs (AMD EPYC).", "search for the lowest product with the learned potential PET-MAD and D3(BJ) (90 atoms): 245 s on 16 vCPUs (AMD EPYC).", "rev-vdW-DF2 single point in our DFT code, with a search for lower electronic states, 2 runs (82 to 90 atoms): 45 to 91 s each on 16 vCPUs (AMD EPYC, AMD EPYC 9755).", "RPBE single point in our DFT code, with a search for lower electronic states, 2 runs (82 to 90 atoms): 50 to 82 s each on 16 vCPUs (AMD EPYC 9755, Intel Xeon).", "HSE06-D3(BJ) single point in our DFT code, with a search for lower electronic states (90 atoms): 18 s on one H100.", "ωB97M-V single point in our DFT code, with a search for lower electronic states (90 atoms): 45 s on one H100.", "rev-vdW-DF2 single point of a molecule in our DFT code, with a search for lower electronic states (8 atoms): 11 s on 8 vCPUs (AMD EPYC).", "RPBE single point of a molecule in our DFT code, with a search for lower electronic states (8 atoms): 6 s on 8 vCPUs (AMD EPYC).", "HSE06-D3(BJ) single point of a molecule in our DFT code, with a search for lower electronic states (8 atoms): 13 s on 8 vCPUs (AMD EPYC).", "HSE06-D3(BJ) single point in our DFT code, with a search for lower electronic states (82 atoms): 18 s on one H200.", "rev-vdW-DF2 single points on 3 structures in our DFT code, with a search for lower electronic states (90 atoms): 199 s on 16 vCPUs (AMD EPYC).", "RPBE single points on 3 structures in our DFT code, with a search for lower electronic states (90 atoms): 125 s on 16 vCPUs (AMD EPYC).", "HSE06-D3(BJ) single points on 3 structures in our DFT code, with a search for lower electronic states (90 atoms): 61 s on one H100.", "r²SCAN+rVV10 force constants by finite differences in our DFT code, 4 runs (82 to 90 atoms): 710 to 1,039 s each on 16 vCPUs (AMD EPYC, Intel Xeon).", "r²SCAN+rVV10 force constants by finite differences in our DFT code (8 atoms): 80 s on 8 vCPUs (AMD EPYC).", "single points of a molecule or a capped cluster in HSE06-D3(BJ), ωB97M-V, r²SCAN+rVV10, in a triple-zeta basis, in our DFT code, 5 runs (8 to 26 atoms): 5 to 55 s each on 8 vCPUs (AMD EPYC, Intel Xeon).", "CCSD(T) of a molecule or a capped cluster in a triple-zeta basis, with MP2 in a quadruple-zeta one, in our DFT code (18 atoms): 68 s on 16 vCPUs (AMD EPYC).", "CCSD(T) of a molecule or a capped cluster in a triple-zeta basis, with MP2 in a quadruple-zeta one, in our DFT code (8 atoms): 6 s on 8 vCPUs (AMD EPYC).", "CCSD(T) of a molecule or a capped cluster in a triple-zeta basis, with MP2 in a quadruple-zeta one, in our DFT code, 3 runs (26 atoms): 176 to 206 s each on 32 vCPUs (AMD EPYC, Intel Xeon)."]}